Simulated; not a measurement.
{"formula": "Rh6Cu5Sb", "space_group": "Cmmm", "property": "Mössbauer parameters", "of": {"nucleus": "121Sb"}, "method": {"name": "r²SCAN", "program": "dft", "known_error": "In our tests its isomer shifts missed 16 measured ones by 0.5 mm/s on average, and its quadrupole couplings missed 83 measured ones of various elements, three of them Sb's, by 10% in the median."}, "notes": ["The parameters are for atoms at rest. Velocities are for the γ ray of 37.13 keV. The coupling is eQVzz, for the ground level's tabulated quadrupole moment Q of −543 mb (Stone, IAEA, INDC(NDS)-0833, 2021).", "The hyperfine field rests on the calculated magnetic order, leaves out its orbital and dipolar parts, and isn't given as a value. At Sb in Pd₂MnSb it was 15% too large (Phys. Rev. C 13, OSTI 7362589).", "The isomer shift is against InSb, from the density at the nucleus by a straight line that is fitted to the measured shifts of 16 sites. In our tests that line put InSb itself at +0.47 mm/s, and not at zero. How well it ranks similar crystals hasn't been tested.", "Spin–orbit coupling is left out, which can move the gradients at and beside Sb. In our tests it moved some heavy elements' by next to nothing, and Bi's in Bi₂Se₃ by over half.", "The gradients are those of the magnetic state, whose order, uneven filling of the orbitals or slight distortion can give a site a gradient or an asymmetry that the structure's symmetry forbids.", "The remaining notes are on the crystal's structure and ground state.", "The magnetic orders were compared without spin–orbit coupling, which is strong on Rh, and can change which is lowest."], "caution": "The crystal's structure or ground state is in some doubt; see the notes after the results.", "structure": {"cell": {"a": 4.233, "b": 12.692, "c": 5.971}, "sites": [["Rh", "4k", 0, 0, 0.2481], ["Rh", "8n", 0, 0.3311, 0.2429], ["Cu", "2b", 0.5, 0, 0], ["Cu", "4i", 0, 0.1636, 0], ["Cu", "4j", 0, 0.1723, 0.5], ["Sb", "2c", 0.5, 0, 0.5]], "relaxed_in": "r²SCAN", "starting_structure": "a calculated one from the Alexandria database"}, "values": {"sites": {"Sb": {"isomer_shift_mm_per_s": 3.18, "quadrupole_coupling_mm_per_s": 1.22, "Vzz_1e21_V_per_m2": -2.79, "asymmetry": 0.52, "Vzz_axis": "along a", "contact_hyperfine_field_T": null}}}, "ground_state": {"method": "r²SCAN", "program": "dft", "energy_above_hull_meV_per_atom": 80, "magnetic_order": "ferromagnetic"}, "notes_on_the_results": {"notes": ["At Sb the calculation gives a contact hyperfine field of +0.5 T, counted as positive along the crystal's net spin moment.", "By Löwdin's projections, Sb's valence shell holds 1.46 s and 3.27 p electrons, of which the p orbital along the axis of Vzz holds 1.10 electrons, and the two across it 1.09 each on average. These counts move charge from anions to cations, so they compare only between sites with like neighbours, and to about 0.03 electron. In our tests an imbalance of under 0.2 electron followed the gradient poorly. In a few test crystals an s electron was worth about −19 mm/s of shift, and a p electron +1.", "The remaining notes are on the crystal's structure and ground state.", "DFT often gives a metal weak moments that the real one lacks, so this one's may not be real."]}, "run_times": {"this_property": ["r²SCAN single point with electric field gradients, 2 runs (12 atoms, spin-polarised): 58 s (540 k-points) and 89 s (1,152 k-points) on 16 vCPUs (Intel Xeon).", "r²SCAN single point (12 atoms, 540 k-points, spin-polarised): 1.8 min on 16 vCPUs (Intel Xeon).", "Together these used 67 vCPU-minutes."]}}